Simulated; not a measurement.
{"material": "amorphous SiO₂/largely crystalline HfO₂ with an oxide layer of 75% Ta and 25% Pm", "family": "dipole layers between amorphous silica and largely crystalline hafnia", "design": {"dopant": "Pm", "codopant": "Ta", "share": 75}, "added_cations_1e14_per_cm2": {"Pm": 1.81, "Ta": 5.44}, "method": "Learned potentials made this structure. NEP89 quenched the two films, and PET-MAD relaxed them, and then, with every mass set to 25 u, melted the middle of the stack at 5000 K, held it at 3200 K for 4.5 ps, cooled it to 1400 K in 9 ps and then to 100 K, and relaxed it. r²SCAN in our DFT code at 500 eV (PAW, Γ point, dipole correction) then relaxed it for up to 12 steps, towards 0.12 eV/Å. Atoms tagged 0 stayed where the potentials put them, and those tagged 2 moved as one body. The undoped stacks' and crystalline oxides' values were calculated beforehand in our DFT code, with the same PAW files. A threshold shift is the vacuum step of a blank, which is the same stack with a layer of HfO₂, less this stack's. The learned potential is poor for open 4f shells, so it melted La in place of Pm, and only the DFT relaxation tells the two apart. There Pm is trivalent, with its 4f electrons held in the core, so their levels are left out of the gap.", "check_against_measurements": "This method missed its check: for six elements, differences between mean shifts were 0.32 V off, where 0.25 was allowed and predicting no change gives 0.44. That supports a large change's direction, and not its size. The other quantities are unchecked. No measured shift was compared for Pm.", "limits": "There is no silicon channel, gate metal or fixed charge, and the layer was put at the interface by hand. The potentials have no explicit long-range electrostatics. PET-MAD's energies favour large dipoles more than r²SCAN's do, so it probably exaggerates differences between layers. The slab's free faces can set its gap. The melt's height is fixed by an assumed volume for each oxide, which the added thickness mostly repeats.", "note": "This is one small glass. Its step scatters from glass to glass by 0.6 to 1.2 V, depending on the layer, so only the mean of many is a prediction. A state's shares are as our DFT code divides it among the atoms, and another division would give other shares.", "caution": "Some of these results are doubtful; see the notes after them.", "zero_of_the_shifts": "The blank only adds HfO₂ to HfO₂, which should shift nothing, yet its vacuum step lies 0.26 ± 0.05 V from that of the stack with no layer, for an unknown cause. So the zero of these shifts is unsure by about that much, and those from the blank were mostly more negative than the measured ones. This layer's mean shift is negative from the blank and positive from the stack with no layer, so the calculation doesn't show which way it moves a threshold.", "threshold_shift_of_all_cells_V": {"mean": -0.23, "standard_error": 0.068, "cells": 128, "mean_from_the_stack_with_no_layer": 0.035}, "r2SCAN": {"vacuum_step_hafnia_less_silica_eV": -0.631, "slab_gap_eV": 3.433, "highest_filled_state_shares": {"O": 0.96, "Si": 0.0, "Hf": 0.03, "Ta": 0.01, "Pm": 0.01}, "lowest_empty_state_shares": {"O": 0.34, "Si": 0.0, "Hf": 0.05, "Ta": 0.61, "Pm": 0.0}, "threshold_shift_V": -0.721, "largest_force_left_eV_per_angstrom": 0.077, "dopants": {"Pm": {"effective_coordination_number": 4.63, "oxygen_bond_angstrom": 2.352, "share_of_its_oxygens_on_Si": 0.2, "share_of_its_oxygens_on_Hf": 0.6}, "Ta": {"effective_coordination_number": 4.83, "oxygen_bond_angstrom": 1.929, "share_of_its_oxygens_on_Si": 0.22, "share_of_its_oxygens_on_Hf": 0.63}}, "Si_O_Si_bridges": 44, "oxygens_on_one_Si": 8, "O_O_bonds": 0}, "structure_from_the_learned_potentials": {"cell_angstrom": [10.5, 10.5, 29.0], "elements": "O O O O Si O O Si O Si O Si O O O O O Si Si O O Si Si Si O Si O O O Si O O O Si Si O O O Si O Si O O Si O Si O O Si O O O O O Si O O O O O O Si O Si Si O O O Si O O Si O O Hf O O O O O Hf O Hf Hf O O O Hf Hf O Hf Hf O O Hf Hf O O O O O O O O O Hf O O Hf Hf O O O O O O O Hf O O O Hf Hf Hf O Hf Hf O O O Hf O O O Hf O O O Hf O Hf O Hf O Ta O O O Pm O O O O O Ta Pm O O O Ta Ta O O O O O O O Ta Ta", "tags": "11101010110011101010101001111111010100000111000000000001100111001111000111221212221211212222211111112212122121221211212111211122221221122111212211111111111111111111111111", "positions_angstrom": [[4.494, 1.313, 11.752], [8.024, 8.321, 9.581], [9.82, 2.233, 11.811], [5.884, 2.443, 5.352], [0.483, 2.874, 10.894], [0.564, 1.267, 5.267], [7.377, 1.915, 12.276], [8.22, 1.629, 8.152], [8.857, 5.967, 9.124], [4.158, 5.098, 10.203], [4.979, 0.571, 7.117], [3.121, 4.092, 7.534], [2.891, 6.268, 16.034], [0.157, 8.947, 9.663], [3.248, 5.265, 11.528], [8.508, 2.124, 5.112], [9.334, 8.318, 11.958], [9.2, 8.319, 5.729], [1.302, 8.042, 8.868], [8.0, 7.351, 5.123], [5.696, 1.119, 9.567], [5.835, 0.018, 8.37], [10.051, 7.067, 12.724], [1.862, 1.843, 8.629], [3.276, 1.653, 5.483], [4.3, 7.774, 8.941], [8.319, 2.153, 9.674], [3.225, 4.908, 8.907], [10.145, 5.953, 11.547], [2.75, 4.207, 12.654], [0.065, 4.097, 9.932], [0.894, 6.513, 9.229], [7.012, 6.582, 7.4], [10.221, 5.663, 9.954], [3.934, 6.487, 6.022], [2.826, 8.288, 9.44], [9.583, 1.3, 7.349], [5.411, 6.386, 5.327], [4.66, 1.943, 6.302], [0.157, 7.94, 5.08], [6.974, 6.236, 5.799], [8.709, 10.469, 10.886], [3.222, 1.892, 9.509], [8.509, 1.535, 11.154], [1.915, 0.639, 7.537], [9.534, 1.0, 5.745], [1.792, 3.168, 7.666], [2.84, 7.321, 5.162], [8.152, 7.243, 8.36], [7.395, 0.229, 7.964], [2.162, 9.77, 5.276], [4.149, 7.168, 7.463], [7.429, 4.682, 5.48], [3.195, 5.057, 6.247], [1.643, 8.293, 5.659], [6.161, 2.671, 14.492], [4.872, 6.561, 9.919], [9.048, 9.944, 5.478], [7.467, 2.858, 7.394], [9.164, 6.601, 13.989], [4.982, 3.667, 10.387], [7.677, 2.537, 13.782], [4.41, 3.12, 7.391], [1.981, 0.748, 5.892], [4.608, 2.056, 10.298], [0.763, 1.706, 9.788], [5.336, 9.044, 8.839], [1.666, 3.24, 11.925], [7.337, 3.072, 5.786], [9.196, 7.953, 7.332], [1.437, 8.235, 7.256], [9.227, 9.001, 10.484], [8.453, 3.919, 13.817], [5.323, 5.639, 17.539], [2.18, 0.586, 23.492], [0.428, 6.985, 23.916], [5.648, 3.262, 18.024], [2.184, 9.833, 21.908], [7.592, 10.452, 18.812], [5.681, 9.84, 21.905], [9.18, 0.587, 23.49], [5.681, 7.313, 22.105], [0.474, 2.165, 18.608], [5.68, 0.59, 23.489], [10.094, 6.118, 19.512], [3.952, 3.365, 13.262], [5.68, 2.063, 22.099], [8.879, 4.505, 19.754], [7.432, 8.427, 22.388], [7.431, 4.544, 23.862], [5.68, 5.839, 23.493], [0.432, 3.172, 22.39], [3.932, 4.544, 23.865], [4.181, 0.758, 16.717], [5.686, 4.675, 19.624], [2.084, 9.816, 19.773], [3.988, 3.614, 16.024], [1.544, 1.377, 16.902], [0.32, 5.586, 16.27], [5.124, 0.846, 19.148], [0.431, 4.542, 23.862], [9.181, 7.308, 22.096], [0.543, 8.616, 20.307], [7.434, 6.987, 23.915], [7.528, 8.544, 20.362], [7.432, 3.177, 22.388], [2.181, 7.305, 22.102], [2.399, 1.24, 19.326], [3.93, 8.425, 22.392], [9.213, 9.536, 19.69], [7.431, 9.794, 23.863], [0.429, 9.792, 23.859], [2.153, 5.056, 13.929], [2.181, 2.055, 22.101], [7.275, 3.418, 20.315], [3.831, 8.908, 20.246], [3.929, 6.985, 23.92], [3.902, 2.088, 18.287], [9.182, 2.058, 22.101], [5.553, 8.126, 18.56], [3.992, 5.983, 19.605], [2.304, 4.844, 19.782], [3.93, 3.176, 22.39], [2.039, 4.372, 16.005], [2.6, 9.176, 17.741], [3.759, 7.305, 17.808], [2.18, 5.836, 23.494], [5.68, 4.591, 21.907], [3.93, 1.735, 23.916], [3.932, 9.794, 23.865], [6.812, 7.202, 17.269], [7.43, 1.737, 23.914], [9.178, 9.836, 21.905], [9.497, 1.152, 17.129], [5.833, 9.643, 19.82], [9.182, 4.585, 21.904], [0.431, 1.734, 23.92], [1.857, 6.492, 18.403], [8.846, 5.157, 15.38], [3.858, 3.458, 20.104], [9.18, 5.838, 23.488], [0.571, 3.497, 20.259], [0.432, 8.422, 22.387], [2.183, 4.584, 21.909], [10.307, 1.426, 15.505], [0.003, 0.567, 19.658], [2.761, 8.801, 15.073], [4.985, 7.766, 16.203], [7.081, 0.672, 16.773], [9.934, 8.584, 17.981], [0.522, 3.16, 15.273], [8.7, 6.407, 17.072], [0.752, 10.428, 15.035], [5.737, 0.084, 14.152], [5.826, 4.239, 16.268], [6.052, 8.312, 14.319], [4.167, 7.201, 13.349], [8.56, 1.394, 14.61], [2.122, 3.717, 18.03], [10.466, 6.815, 17.87], [2.58, 10.445, 16.056], [1.065, 7.457, 13.203], [7.608, 3.64, 16.35], [9.544, 3.506, 18.238], [7.317, 8.883, 16.24], [7.313, 5.761, 19.191], [3.106, 0.938, 14.392], [6.766, 5.85, 15.45], [4.65, 1.549, 13.606], [2.627, 7.113, 14.264]]}, "structure_after_r2SCAN": {"cell_angstrom": [10.5, 10.5, 29.0], "elements": "O O O O Si O O Si O Si O Si O O O O O Si Si O O Si Si Si O Si O O O Si O O O Si Si O O O Si O Si O O Si O Si O O Si O O O O O Si O O O O O O Si O Si Si O O O Si O O Si O O Hf O O O O O Hf O Hf Hf O O O Hf Hf O Hf Hf O O Hf Hf O O O O O O O O O Hf O O Hf Hf O O O O O O O Hf O O O Hf Hf Hf O Hf Hf O O O Hf O O O Hf O O O Hf O Hf O Hf O Ta O O O Pm O O O O O Ta Pm O O O Ta Ta O O O O O O O Ta Ta", "tags": "11101010110011101010101001111111010100000111000000000001100111001111000111221212221211212222211111112212122121221211212111211122221221122111212211111111111111111111111111", "positions_angstrom": [[4.473, 1.378, 11.702], [7.992, 8.349, 9.549], [9.784, 2.258, 11.799], [5.884, 2.443, 5.352], [0.452, 2.886, 10.872], [0.564, 1.267, 5.267], [7.274, 2.005, 12.154], [8.22, 1.629, 8.152], [8.84, 5.977, 9.129], [4.178, 5.125, 10.163], [4.979, 0.571, 7.117], [3.121, 4.092, 7.534], [2.806, 6.409, 15.887], [0.138, 8.961, 9.64], [3.24, 5.315, 11.453], [8.508, 2.124, 5.112], [9.26, 8.332, 11.898], [9.2, 8.319, 5.729], [1.289, 8.045, 8.866], [8.0, 7.351, 5.123], [5.703, 1.137, 9.547], [5.835, 0.018, 8.37], [9.991, 7.097, 12.673], [1.862, 1.843, 8.629], [3.276, 1.653, 5.483], [4.288, 7.784, 8.936], [8.331, 2.186, 9.649], [3.23, 4.936, 8.881], [10.142, 5.964, 11.519], [2.708, 4.289, 12.58], [0.039, 4.096, 9.891], [0.878, 6.514, 9.198], [7.012, 6.582, 7.4], [10.212, 5.664, 9.937], [3.934, 6.487, 6.022], [2.814, 8.284, 9.442], [9.583, 1.3, 7.349], [5.411, 6.386, 5.327], [4.66, 1.943, 6.302], [0.157, 7.94, 5.08], [6.974, 6.236, 5.799], [8.672, 10.504, 10.864], [3.227, 1.919, 9.485], [8.467, 1.574, 11.132], [1.915, 0.639, 7.537], [9.534, 1.0, 5.745], [1.792, 3.168, 7.666], [2.84, 7.321, 5.162], [8.152, 7.243, 8.36], [7.395, 0.229, 7.964], [2.162, 9.77, 5.276], [4.149, 7.168, 7.463], [7.429, 4.682, 5.48], [3.195, 5.057, 6.247], [1.643, 8.293, 5.659], [5.998, 2.702, 14.445], [4.903, 6.583, 9.895], [9.048, 9.944, 5.478], [7.467, 2.858, 7.394], [9.09, 6.637, 13.905], [5.006, 3.702, 10.336], [7.469, 2.705, 13.642], [4.41, 3.12, 7.391], [1.981, 0.748, 5.892], [4.621, 2.098, 10.255], [0.764, 1.704, 9.787], [5.321, 9.056, 8.837], [1.633, 3.289, 11.884], [7.337, 3.072, 5.786], [9.196, 7.953, 7.332], [1.437, 8.235, 7.256], [9.195, 9.036, 10.447], [8.134, 4.128, 13.655], [5.135, 5.922, 17.341], [1.973, 1.019, 23.187], [0.221, 7.418, 23.611], [5.474, 3.571, 17.829], [1.976, 10.266, 21.603], [7.318, 10.82, 18.429], [5.474, 10.273, 21.599], [8.972, 1.02, 23.185], [5.474, 7.746, 21.8], [0.288, 2.6, 18.352], [5.473, 1.023, 23.184], [9.901, 6.566, 19.267], [3.903, 3.447, 13.21], [5.473, 2.496, 21.794], [8.731, 4.928, 19.431], [7.224, 8.86, 22.083], [7.224, 4.978, 23.556], [5.473, 6.272, 23.188], [0.225, 3.606, 22.085], [3.724, 4.977, 23.56], [4.0, 1.092, 16.298], [5.498, 5.012, 19.363], [1.903, 10.23, 19.495], [3.787, 3.805, 15.943], [1.431, 2.02, 16.411], [0.29, 5.976, 16.072], [4.774, 1.157, 18.794], [0.223, 4.976, 23.556], [8.974, 7.741, 21.79], [0.333, 9.084, 19.987], [7.226, 7.42, 23.61], [7.338, 8.986, 20.058], [7.224, 3.61, 22.082], [1.973, 7.738, 21.797], [2.132, 1.634, 18.896], [3.722, 8.858, 22.087], [8.981, 10.005, 19.359], [7.224, 10.228, 23.558], [0.222, 10.225, 23.554], [2.077, 5.177, 13.792], [1.973, 2.489, 21.796], [7.129, 3.83, 20.004], [3.618, 9.271, 19.943], [3.721, 7.418, 23.615], [3.69, 2.502, 17.881], [8.974, 2.492, 21.796], [5.383, 8.488, 18.256], [3.824, 6.38, 19.358], [2.129, 5.292, 19.523], [3.723, 3.609, 22.085], [1.791, 4.578, 15.824], [2.382, 9.585, 17.473], [3.612, 7.613, 17.57], [1.973, 6.269, 23.189], [5.473, 5.024, 21.601], [3.723, 2.169, 23.611], [3.725, 10.227, 23.56], [6.666, 7.411, 17.065], [7.222, 2.17, 23.609], [8.971, 10.269, 21.6], [9.336, 1.534, 16.953], [5.615, 10.037, 19.491], [8.974, 5.018, 21.599], [0.223, 2.167, 23.614], [1.684, 6.946, 18.201], [8.852, 5.185, 15.315], [3.661, 3.86, 19.826], [8.973, 6.272, 23.182], [0.304, 3.919, 19.966], [0.224, 8.855, 22.082], [1.976, 5.018, 21.604], [10.113, 1.756, 15.346], [-0.275, 1.066, 19.426], [2.547, 9.014, 14.912], [4.801, 8.018, 15.935], [6.836, 0.744, 16.304], [9.692, 8.983, 17.682], [-0.033, 3.661, 15.077], [8.584, 6.659, 16.81], [0.492, 10.652, 15.028], [5.58, 0.114, 14.06], [5.66, 4.492, 16.059], [5.973, 8.335, 14.116], [4.07, 7.391, 13.186], [8.366, 1.57, 14.467], [1.929, 4.128, 17.842], [10.294, 7.227, 17.609], [2.348, 10.701, 15.799], [0.988, 7.556, 13.116], [7.41, 3.87, 16.212], [9.466, 4.072, 17.822], [7.194, 9.051, 15.951], [7.125, 6.162, 18.896], [2.8, 0.982, 14.012], [6.543, 6.084, 15.26], [4.472, 1.584, 13.554], [2.562, 7.298, 14.161]]}, "notes_on_the_results": {"known_limit": "Where our DFT code holds a lanthanide's 4f shell in the core, it uses pslibrary's PAW files with an added f projector. That projector was set by agreement with VASP, so a repeat in VASP isn't wholly independent. "}, "run_times": ["melt and quench of 2 cells with the learned potential PET-MAD, 64 runs (170 atoms): 2,063 to 6,745 s each on 4 vCPUs (AMD EPYC, Intel Xeon).", "r²SCAN relaxation in our DFT code, 128 runs (170 atoms): 132 to 729 s each on 16 vCPUs (AMD EPYC, Intel Xeon).", "HSE06 single point in our DFT code, 4 runs (170 atoms): 686 to 1,830 s each on 16 vCPUs (AMD EPYC, Intel Xeon)."]}